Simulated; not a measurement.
{"formula": "La4RuBi2", "space_group": "I4/mmm", "property": "relaxed structure and formation energy", "method": {"name": "r²SCAN+rVV10", "program": "our DFT code"}, "notes": ["A learned potential took the relaxation's first steps, and DFT finished it. No distortion of lower symmetry was looked for, except any that an order of spins or orbitals brings, so the crystal may be unstable against one.", "The values with spin–orbit coupling rest on a further run, with no atom moved. All the others leave it out. In our tests on six compounds, our DFT code and VASP differed by 0.01 eV per atom on average in the coupling's effect on the formation energy.", "The hull is built from a list of measured and predicted phases of these elements, in the same method. Most of those were relaxed by a learned potential and then loosely by DFT, which in a few left the potential's cell as it was.", "In our tests the cohesive energies of 22 transition metals missed by 0.4 eV per atom on average, and a compound carries its elements' errors in proportion.", "Without spin–orbit coupling, which lowers free atoms of Tl, Pb, Bi and Po, the cohesive energy is too high.", "The states at the Fermi level are averaged over about 0.1 eV.", "A label such as La1 counts that element's sites, in the structure's order.", "The formation energy is relative to double hcp La, hcp Ru and rhombohedral Bi.", "Our list of phases has no other structure of this formula, so none was compared."], "values": {"formation_energy_eV_per_atom": -0.798, "energy_above_hull_meV_per_atom": 99, "cohesive_energy_eV_per_atom": 4.9, "band_gap_eV": 0.0, "states_at_fermi_level_per_eV_per_atom": 0.71, "unenhanced_sommerfeld_coefficient_mJ_per_K2_per_mol_of_atoms": 1.68, "density_g_per_cm3": 7.59, "volume_Å3_per_atom": 33.61, "magnetic_order": "none", "formation_energy_with_spin_orbit_eV_per_atom": -0.78, "band_gap_with_spin_orbit_eV": 0.0, "states_at_fermi_level_with_spin_orbit_per_eV_per_atom": 0.72, "dimensions_of_bonding": 3, "is_polar": false, "nearest_neighbours_Å": {"La–Ru": 2.58, "La–Bi": 3.31}, "neighbours": {"La1": "2 Ru at 2.58 Å (180° apart), 4 Bi at 3.58 Å and 8 La (4 at 3.65 and 4 at 3.98 Å)", "La2": "1 Ru at 3.03 Å, 5 Bi (1 at 3.31 and 4 at 3.70 Å) and 4 La at 3.98 Å", "Ru": "6 La (4 at 2.58 and 2 at 3.03 Å) [octahedron, uneven bonds]", "Bi": "9 La (1 at 3.31, 4 at 3.58 and 4 at 3.70 Å)"}, "lowest_mixture_of_other_formulas": [{"formula": "La3RuBi", "space_group": "Pnma", "share_of_atoms": 0.714, "formation_energy_eV_per_atom": -0.735, "structure_is_by_analogy": true}, {"formula": "LaBi", "space_group": "Fm-3m", "share_of_atoms": 0.286, "formation_energy_eV_per_atom": -1.305, "structure_is_from": "the Materials Project"}], "energy_above_that_mixture_meV_per_atom": 99}, "structure": {"cell": {"a": 5.169, "c": 17.611}, "sites": [["La", "4c", 0, 0.5, 0], ["La", "4e", 0, 0, 0.1719], ["Ru", "2a", 0, 0, 0], ["Bi", "4e", 0, 0, 0.3596]], "relaxed_in": "r²SCAN+rVV10", "before_relaxation": {"source": "a calculated one from the Alexandria database", "space_group": "I4/mmm", "cell": {"a": 5.222, "c": 17.62}, "sites": [["La", "4c", 0, 0.5, 0], ["La", "4e", 0, 0, 0.1716], ["Ru", "2a", 0, 0, 0], ["Bi", "4e", 0, 0, 0.3597]]}}, "notes_on_the_results": {"notes": ["No lower state came from starting with parallel or opposed spins."], "on_the_method": {"known_error": "On compounds with a large volume per atom in our tests, it missed measured formation enthalpies by 0.06 eV per atom and volumes by 1.7% on average. Its competing phases and elements may have used any of our builds. Put on one zero, their energies agreed within 0.13 meV per atom in nine of ten, but about one magnetic run in fifty ended in another state."}}, "run_times": {"relaxation_and_ground_state": ["The learned potential PET-MAD, first guess at the structure, which DFT may not use (7 atoms): 12 s on 4 vCPUs (Intel Xeon).", "Our DFT code, r²SCAN+rVV10 single point, 10 runs: from 13 s (7 atoms, 128 k-points, light settings) to 49 s (14 atoms, 64 k-points, spin-polarised, light settings) on 4 vCPUs (Intel Xeon), summing to 4.5 min.", "Our DFT code, r²SCAN+rVV10 single point, 2 runs (14 atoms, 64 k-points, spin-polarised, light settings): 12 to 19 s each on 16 vCPUs (Intel Xeon).", "Our DFT code, r²SCAN+rVV10 relaxation (7 atoms, 147 k-points, 5 steps): 28 s on 4 vCPUs (Intel Xeon).", "Our DFT code, r²SCAN+rVV10 relaxation (7 atoms, 392 k-points, 4 steps): 8 s on 16 vCPUs (Intel Xeon).", "Our DFT code, r²SCAN+rVV10 single point with band energies (7 atoms, 243 k-points, bands at 111 k-points): 8 s on 16 vCPUs (Intel Xeon).", "Our DFT code, r²SCAN+rVV10 single point with density of states (7 atoms, 72 k-points, 576-point k-mesh for the density of states): 22 s on 4 vCPUs (Intel Xeon).", "Our DFT code, r²SCAN+rVV10+SOC single point with density of states (7 atoms, 72 k-points, 576-point k-mesh for the density of states): 16 s on 16 vCPUs (Intel Xeon).", "Together these used 39 vCPU-minutes."]}}